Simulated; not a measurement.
{"formula": "CsRbMoSeS2", "space_group": "C2/m", "property": "orbital make-up of the electronic states", "method": {"name": "r²SCAN+rVV10, with Löwdin's projections of the states", "program": "our DFT code", "known_error": "In our tests on 61 crystals, our DFT code and VASP agreed within 0.05 eV on a centre and 1 point on a share nine times in ten, but another choice of orbitals often changes a share by 10 to 60% of itself, and typically moves a centre by 0.1 eV, or by 0.3 for an early metal's d and 0.7 for a metal's p."}, "notes": ["Our DFT code projects the states on free atoms' orbitals, made orthogonal by Löwdin's method, and our own script averages over energy, so counts and shares are approximate.", "A shell's centre is the mean energy of the middle 80% of its filled states, over all its element's atoms, and its marks are the means around their 10% and 90% points. Its count includes its share of the bonds, so a formally empty shell has one too.", "Energies are from the valence-band top, and states are counted down to −17 eV. A shell may have gaps between its marks, so its centre is a mean and needn't be a level. Weight in a distant band can pull a mark far out, and the centre too.", "The shares of the highest filled and the lowest empty state are means over any states that are degenerate with them. Those within 0.3 eV can differ, since a flatter band nearby can outweigh that state.", "The rest of the states lies in shells that aren't named, such as most elements' outer s, or in no orbital, as between the atoms. Most metals' empty p shells aren't projected on, so their neighbours' counts and shares take in part of that weight.", "The empty d shell of Cs isn't projected on, so the other atoms' shares take in part of that weight.", "These states are calculated without spin–orbit coupling, which would split Cs 5p, Rb 4p and Se 4p.", "The remaining notes are on the crystal's structure and ground state.", "Without a U, the gap in r²SCAN+rVV10 of a compound with moments on an open d shell can be several times too narrow.", "r²SCAN+rVV10 can choose the wrong magnetic order, or give one to a crystal that really has none."], "values": {"filled_shells": {"Cs 5p": {"electrons_per_atom": 6.0, "centre_eV": -9.3, "lower_mark_eV": -9.4, "upper_mark_eV": -9.2}, "Rb 4p": {"electrons_per_atom": 6.0, "centre_eV": -11.75, "lower_mark_eV": -11.9, "upper_mark_eV": -11.6}, "Mo 4d": {"electrons_per_atom": 5.0, "centre_eV": -3.61, "lower_mark_eV": null, "upper_mark_eV": -0.6}, "Se 4p": {"electrons_per_atom": 4.8, "centre_eV": -2.8, "lower_mark_eV": -3.9, "upper_mark_eV": -1.8}, "S 3p": {"electrons_per_atom": 4.7, "centre_eV": -3.73, "lower_mark_eV": -5.2, "upper_mark_eV": -2.1}}, "shares_within_0.3_eV_of_the_valence_band_top_percent": {"Mo 4d": 54, "S 3p": 22, "Se 4p": 18, "the rest": 6}, "shares_within_0.3_eV_of_the_conduction_band_bottom_percent": {"Mo 4d": 57, "S 3p": 21, "Se 4p": 10, "the rest": 12}, "shares_of_the_highest_filled_state_percent": {"Mo 4d": 51, "S 3p": 26, "Se 4p": 19, "the rest": 4}, "shares_of_the_lowest_empty_state_percent": {"Mo 4d": 55, "S 3p": 20, "Se 4p": 9, "the rest": 16}}, "structure": {"cell": {"a": 13.782, "b": 7.121, "c": 10.055, "beta": 126.44}, "sites": [["Cs", "4i", 0.2127, 0, 0.8276], ["Rb", "4i", 0.4221, 0, 0.6441], ["Mo", "4i", 0.1082, 0, 0.1652], ["Se", "4i", 0.1115, 0, 0.4037], ["S", "4g", 0, 0.2543, 0], ["S", "4i", 0.2965, 0, 0.2377]], "relaxed_in": "r²SCAN+rVV10", "starting_structure": "a calculated one from the Open Quantum Materials Database"}, "ground_state": {"method": "r²SCAN+rVV10", "program": "our DFT code", "energy_above_hull_meV_per_atom": 31, "magnetic_order": "antiferromagnetic"}, "notes_on_the_results": {"notes": ["Part of Mo 4d lies far down, among the s bands, which pull its lower mark down to −7.6 eV, so that isn't given as a value.", "The highest energy at which Cs 5p holds most of the states is −9.12 eV, and the next band begins 3.50 eV above that. The highest energy at which Rb 4p holds most of the states is −11.62 eV, and the next band begins 2.15 eV above that.", "The remaining notes are on the crystal's structure and ground state.", "The crystal's relaxation began in space group P-1 with 12 atoms in the primitive cell, and ended within 0.03 Å of the higher symmetry of space group C2/m."]}, "run_times": {"this_property": ["Our DFT code, r²SCAN+rVV10 single point with density of states (12 atoms, 100 k-points, 560-point k-mesh for the density of states, spin-polarised): 8.6 min on 16 vCPUs (Intel Xeon)."]}}